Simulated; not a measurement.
{"formula": "Sc5CdZn4", "space_group": "P4/mmm", "property": "optical response and colour of a metal", "method": {"name": "r²SCAN", "program": "dft", "known_error": "In our tests on 21 metals, its reflectance near 633 nm missed the measured one by 4 percentage points in the median, but by 19 to 28 in copper, TiN and AuAl₂, and in an earlier test by 38 in VN."}, "notes": ["The spectrum is that of independent particles, without local fields or spin–orbit coupling. The free electrons' damping isn't calculated, but taken as 0.1 eV. The transitions between bands are smeared by 0.1 eV, and their lifetimes, which would smooth peaks and dips, are left out.", "A reflectance is a flat surface's at normal incidence, and the colour is that of its mirror reflection in daylight. They and ε are means over polarisations. The film is free-standing and has that mean ε, and the sunlight is AM1.5G. The sphere is far smaller than the wavelength, and a value for a range is a mean over photon energy.", "The lowest plasmon is taken as the first energy at which ε₁ rises through zero with an ε₂ under 2, or under 5 if that zero is sharp. The strongest peak of energy loss can lie far higher. Over 8 eV ε₁ often grazes zero, so the plasmon can be many eV wide, and another zero could have counted. Its energy hasn't been tested against measurement."], "structure": {"cell": {"a": 3.348, "c": 17.059}, "sites": [["Sc", "1a", 0, 0, 0], ["Sc", "2g", 0, 0, 0.1944], ["Sc", "2g", 0, 0, 0.3871], ["Cd", "1d", 0.5, 0.5, 0.5], ["Zn", "2h", 0.5, 0.5, 0.0976], ["Zn", "2h", 0.5, 0.5, 0.2905]], "relaxed_in": "r²SCAN", "starting_structure": "a calculated one from the Alexandria database"}, "values": {"unscreened_plasma_energy_of_free_electrons_eV": 3.98, "least_unscreened_plasma_energy_over_polarisations_eV": 3.56, "polarisation_of_plasmon_and_onset": "across c", "lowest_plasmon_eV": 13.09, "interband_onset_eV": null, "reflectance_percent": {"450 nm": 46, "550 nm": 49, "633 nm": 50, "650 nm": 50}, "permittivity_at_633_nm": {"ε1": 0.97, "ε2": 17}, "interband_ε2": {"0.5 eV": 19, "0.75 eV": 6.0, "1 eV": 7.6, "1.25 eV": 19, "1.5 eV": 22, "2 eV": 16, "3 eV": 11, "5 eV": 7.6}, "colour_CIELAB": {"L*": 75, "a*": 0, "b*": 3, "C*": 3}, "sunlight_absorbed_by_an_opaque_piece_percent": 48, "daylight_through_a_10_nm_film_percent": 29, "width_of_hyperbolic_range_eV": 0.0, "absorption_of_a_small_sphere_in_water_um2_per_um3": {"400 to 700 nm": 18, "700 to 1350 nm": 6.8}, "mean_interband_ε2_from_800_to_2500_nm": 13}, "ground_state": {"method": "r²SCAN", "program": "dft", "energy_above_hull_meV_per_atom": 1, "magnetic_order": "none"}, "notes_on_the_results": {"notes": ["The free electrons' plasma energy is 3.98 eV (4.2 across c and 3.6 along c). The plasmon is given for light polarised across c, where the crystal conducts best. That polarisation's ε₁ first rises through zero at 0.96 eV, but with an ε₂ of 8.0 that is too damped to count as a plasmon. The lowest zero that is sharp, or has little loss, is the plasmon at 13.09 eV.", "Up to 8 eV, the mean ε₂ of the transitions between bands has local peaks of 22 at 1.5 eV and 13 at 5.9 eV. For light polarised across c, the ε₂ of the transitions between bands is already over 1 at 0.3 eV, the lowest energy that is looked at, so no onset is given. A clear window, in which it stays under 1 just above the plasmon, is looked for only where the plasmon lies under 5 eV.", "Between 0.5 and 5 eV, a small sphere of it in water absorbs with its most prominent peak at 0.92 eV, where its cross-section for each volume is 12 μm² per μm³ and ε is −3.0 + 7.6i for the polarisation that absorbs most. By 5 eV that cross-section has risen further, to 59. The sphere's plasmon needs ε₁ near −3.5 and a small ε₂.", "From 4.91 eV to 5.22 eV, ε₁ is negative for one polarisation and positive for another, and that is the widest of several such stretches. But to count as hyperbolic it has to be larger in size than ε₂ in both, and no such range is 0.05 eV wide. Within that stretch it comes nearest at 5.11 eV, where ε is −0.37 + 7.2i across c and 0.36 + 7.0i along c."]}, "run_times": {"this_property": ["r²SCAN single point with independent-particle optics (10 atoms, 324 k-points, 162-point k-mesh for the optics, 145 bands, k·p interpolation between the k-points): 44 s on 4 vCPUs (AMD EPYC)."]}}